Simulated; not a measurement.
{"formula": "Cs2Hg2NiBr8", "space_group": "C2/m", "property": "Bader charges", "method": {"name": "r²SCAN+U+rVV10 (U = 2.4 eV on Ni), with Bader's analysis of the density", "program": "our DFT code", "known_error": "In our tests on over 100 crystals, our DFT code's and VASP's mean charges of an element differed by 0.01 e in the median, and by about 0.3 e at most, in perchlorates, where our DFT code's match a calculation with all the electrons."}, "notes": ["Sites are numbered by element in the order of the structure's list, and are given only where an element's atoms differ by 0.05 e or more.", "A Bader charge is not an oxidation state: in a salt it's usually smaller, and in an alloy it also counts how the atoms share the space.", "Our own script averages the atoms' charges, and gives any maximum of the density on a bond between two like atoms of a non-metal or metalloid to those atoms.", "The values leave out spin–orbit coupling.", "The remaining notes are on the crystal's structure and ground state.", "In our tests on five chlorides and bromides, the gap in r²SCAN with a U was up to 1.5 eV too narrow.", "r²SCAN+U+rVV10 can choose the wrong magnetic order, or give one to a crystal that really has none."], "structure": {"cell": {"a": 12.358, "b": 7.45, "c": 9.814, "beta": 107.48}, "sites": [["Cs", "4i", 0.4063, 0, 0.185], ["Hg", "4i", 0.135, 0, 0.3741], ["Ni", "2a", 0, 0, 0], ["Br", "4i", 0.0764, 0, 0.7249], ["Br", "4i", 0.3367, 0, 0.5181], ["Br", "8j", 0.1381, 0.2344, 0.1266]], "relaxed_in": "r²SCAN+U+rVV10 (U = 2.4 eV on Ni)", "starting_structure": "a calculated one, made by putting other elements into a structure from the Materials Project or the Crystallography Open Database and relaxing it with the learned potential PET-OMat"}, "values": {"mean_charges_e": {"Cs": 0.84, "Hg": 0.71, "Ni": 1.02, "Br": -0.52}, "charges_of_unlike_sites_e": {"Br1": -0.42, "Br2": -0.43, "Br3": -0.61}, "mean_basin_volumes_Å3": {"Cs": 35.7, "Hg": 25.4, "Ni": 12.7, "Br": 36.9}}, "ground_state": {"method": "r²SCAN+U+rVV10", "program": "our DFT code", "energy_above_hull_meV_per_atom": 49, "magnetic_order": "antiferromagnetic"}, "run_times": {"this_property": ["Our DFT code, r²SCAN+U+rVV10 single point with Bader charges (26 atoms, 60 k-points, spin-polarised): 4.5 min on 16 vCPUs (Intel Xeon)."]}}